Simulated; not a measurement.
{"formula": "Fr2EuBr4", "space_group": "I4/mmm", "property": "refractive index and optical absorption", "method": {"name": "r²SCAN+rVV10 by independent particles, moved to HSE06's gap, without excitons, local fields, phonons or spin–orbit coupling", "program": "dft", "known_error": "We have no test on magnets, and in our tests on 54 other crystals with direct gaps over 1.2 eV, it missed the refractive index measured below the gap by 3% on average."}, "notes": ["Spin–orbit coupling, which is left out, narrows the band gap by an estimated 0.30 eV, and may move the onsets by as much. A solar cell's efficiency could be far from this one.", "The onsets share the error of HSE06's gap. In our tests on three rock-salt chalcogenides of divalent europium, HSE06's gap was 1 to 1.5 eV narrower than the measured one, and we have no test on its other compounds.", "The remaining notes are on the crystal's structure and ground state.", "Nearly all the compounds of Fr from which the hull is built are copies of like elements' compounds, so a missing competing phase is likelier than usual.", "r²SCAN can make the volume of a compound of divalent Eu 5% too small.", "r²SCAN puts europium's filled 4f states too high, so the real gap may be much wider than r²SCAN's.", "With spin–orbit coupling a gap in r²SCAN+rVV10 is usually too narrow, so it needn't be nearer the real one than the gap without.", "r²SCAN+rVV10 can choose the wrong magnetic order, or give one to a crystal that really has none."], "caution": "Some of these results are doubtful; see the notes after them.", "structure": {"cell": {"a": 5.827, "c": 18.314}, "sites": [["Fr", "4e", 0, 0, 0.3594], ["Eu", "2a", 0, 0, 0], ["Br", "4c", 0, 0.5, 0], ["Br", "4e", 0, 0, 0.1628]], "relaxed_in": "r²SCAN+rVV10", "starting_structure": "a guess, made by putting other elements into another crystal's structure, with its cell estimated from like compounds, by learned potentials and a fit to DFT's volumes"}, "values": {"refractive_index_at_long_wavelengths": 1.66, "electronic_permittivity": 2.77, "refractive_index_at_589_nm": 1.7, "refractive_index_at_589_nm_by_polarisation": {"across c": 1.7, "along c": 1.69}, "birefringence_at_long_wavelengths": 0.006, "birefringence_at_589_nm": 0.015, "abbe_number": null, "onset_of_direct_absorption_at_1_per_μm_eV": 3.02, "onset_above_band_gap_eV": 0.3, "onset_of_direct_absorption_at_10_per_μm_eV": 3.84, "direct_absorption_at_589_nm_per_μm": 0, "efficiency_of_an_ideal_solar_cell_0.5_μm_thick_by_direct_absorption_percent": 4.3}, "ground_state": {"method": "r²SCAN+rVV10", "program": "dft", "energy_above_hull_meV_per_atom": 28, "magnetic_order": "ferromagnetic", "kind_of_order_is_decided_in_this_method": false}, "notes_on_the_results": {"notes": ["Every transition is moved up by 1.93 eV, which makes the least direct gap 2.72 eV, as in HSE06. That is also its band gap.", "The transition across r²SCAN+rVV10's least direct gap, at Γ, is weak: its Kane energy 2|p|²/m is 0.06 eV, as a mean over polarisations (0.04 across c and 0.08 along c). That is summed over the 3 transitions within about 0.03 eV of the lowest. No transition at that point up to 3.0 eV higher has a mean Kane energy of 1 eV.", "Some polarisation reaches 1 per μm at 3.01 eV, and at 3.63 eV all of them do, a spread of 0.62 eV. By axis, it is first reached at 3.01 eV across c and 3.63 eV along c.", "Up to 10 eV, the mean ε₂, smoothed by 0.1 eV, has peaks of 0.77 at 3.9 eV, 0.26 at 5.2 eV and 3.5 at 9.2 eV.", "The mean index rises by 0.0326 from 656 to 486 nm, for an Abbe number of 21.4, which doesn't count, since the crystal absorbs at or near those wavelengths.", "Sunlight (AM1.5G) offers 3.8 mA/cm² above the band gap of 2.72 eV, of which a film 500 nm thick on a mirror, with no reflection at its front, absorbs 2.0. With only the radiative loss of a perfect absorber with that gap, a film's efficiency would be 4.3%. That is as uncertain as the absorption near the edge.", "The shift exceeds the gap that it corrects, so the strength of the absorption near the edge is uncertain. Where that absorption is strong, the index is uncertain too, even at long wavelengths. In a magnet one shift for all transitions is crude, and those within an ion's own shell, which colour many such crystals, are missing. r²SCAN+rVV10 misplaces the f levels of Eu, so the transitions from or to them are unreliable.", "The remaining notes are on the crystal's structure and ground state.", "The magnetic order is undecided, since the lowest states are too close to rank with confidence."]}, "run_times": {"this_property": ["HSE06 single point with band energies (7 atoms, 32 k-points, bands at 2 k-points, spin-polarised): 32 s on 16 vCPUs (Intel Xeon).", "r²SCAN+rVV10 single point with independent-particle optics, 2 runs (7 atoms, 128 k-points, spin-polarised): 1.8 min (1 k-point for the optics, 26 empty bands) and 12 min (64 empty bands, k·p interpolation between the k-points) on 4 vCPUs (Intel Xeon).", "Together these used 62 vCPU-minutes."]}}